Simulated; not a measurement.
{"formula": "ScAs3O9", "space_group": "Cc", "property": "phonon spectrum", "method": {"name": "harmonic phonons by finite displacements in r²SCAN", "program": "The DFT code for the forces and phonopy 4.13 for the dynamical matrices, with our own scripts for the force constants, their interpolation and the sums", "known_error": "In our tests of r²SCAN on insulators without moments, the highest optical frequency at Γ, without any longitudinal shift, was typically 1.3% from the measured one (91 crystals) and the entropy at 298 K 1.2% (62), with nine in ten within about 6 and 4%, but one soft polar mode was 30% too low. Those tests had phonopy's usual interpolation, and not this one, which hasn't been tested against measurement. It's least sure for the softest sound waves, which it can make too stiff or too soft, and so for the displacements, above all in layers, chains or molecules."}, "notes": ["The force constants are from frozen waves at 6 distinct wavevectors, on a superlattice that is at least 13 Å across.", "The LO–TO splitting is from Born charges and ε∞ found by perturbation theory with r²SCAN.", "The optical frequencies at Γ are without the shift of the longitudinal modes.", "The sums over the modes are given whether or not the crystal survives to each temperature, and leave out anharmonicity and thermal expansion.", "An instability between the calculated wavevectors could be missed, as could a weak one to a uniform strain.", "The Debye temperature is that of a Debye spectrum with the same mean frequency, and can lie far from the usual one, which rests on the sound waves.", "Wavevectors q are in the reciprocal axes of the conventional cell.", "The remaining notes are on the crystal's structure and ground state.", "The gap in r²SCAN is typically 20 to 30% too narrow, by our tests."], "values": {"has_imaginary_modes": false, "highest_frequency_cm-1": 1026, "optical_frequencies_at_gamma_cm-1": [64, 79, 85, 88, 97, 102, 104, 121, 129, 130, 137, 156, 168, 179, 179, 183, 190, 198, 199, 206, 208, 221, 231, 243, 248, 250, 258, 260, 262, 274, 276, 282, 296, 297, 299, 315, 319, 323, 334, 343, 345, 363, 366, 384, 388, 394, 403, 405, 420, 431, 446, 490, 509, 518, 521, 544, 548, 784, 808, 815, 832, 854, 860, 920, 922, 924, 929, 931, 938, 941, 945, 950, 953, 977, 1025], "highest_longitudinal_frequency_at_gamma_cm-1": 1026, "frequencies_at_zone_boundary_cm-1": {"q = (0, 0, 1/2)": [47, 47, 53, 53, 67, 67, 91, 91, 105, 105, 120, 120, 145, 145, 158, 158, 167, 167, 190, 190, 193, 193, 214, 214, 232, 232, 245, 245, 253, 253, 263, 263, 278, 278, 285, 285, 301, 301, 327, 327, 338, 338, 348, 348, 368, 368, 380, 380, 410, 410, 417, 417, 448, 448, 500, 500, 523, 523, 547, 547, 799, 799, 830, 830, 863, 863, 920, 920, 929, 929, 939, 939, 947, 947, 963, 963, 1018, 1018], "q = (1, 0, 0)": [48, 56, 64, 77, 79, 81, 94, 94, 103, 107, 118, 124, 139, 142, 154, 160, 168, 172, 182, 184, 195, 195, 203, 213, 223, 238, 241, 247, 251, 257, 258, 263, 277, 278, 284, 291, 306, 310, 317, 330, 336, 344, 351, 358, 368, 372, 376, 379, 400, 402, 423, 424, 444, 446, 495, 508, 514, 530, 547, 547, 784, 811, 822, 839, 861, 884, 921, 925, 926, 926, 936, 939, 945, 951, 960, 963, 1011, 1020], "q = (1/2, 1/2, 1/2)": [50, 58, 62, 67, 71, 76, 85, 95, 103, 108, 113, 127, 130, 142, 148, 152, 166, 177, 184, 189, 192, 202, 208, 211, 224, 232, 239, 248, 253, 260, 262, 275, 277, 283, 287, 295, 298, 312, 319, 326, 332, 335, 341, 354, 361, 369, 380, 385, 389, 394, 414, 425, 434, 454, 496, 506, 518, 534, 548, 550, 792, 795, 830, 846, 864, 875, 920, 925, 927, 929, 939, 942, 943, 947, 958, 960, 1007, 1015], "q = (1, 0, 1/2)": [51, 51, 69, 69, 81, 81, 85, 85, 109, 109, 124, 124, 146, 146, 151, 151, 163, 163, 188, 188, 198, 198, 217, 217, 229, 229, 240, 240, 255, 255, 270, 270, 281, 281, 287, 287, 298, 298, 321, 321, 330, 330, 354, 354, 360, 360, 380, 380, 407, 407, 429, 429, 442, 442, 498, 498, 527, 527, 547, 547, 799, 799, 827, 827, 872, 872, 921, 921, 928, 928, 938, 938, 946, 946, 964, 964, 1016, 1016], "q = (1/2, 1/2, 0)": [52, 61, 62, 69, 73, 79, 84, 98, 102, 115, 120, 122, 128, 135, 143, 152, 166, 176, 187, 190, 193, 202, 205, 213, 223, 236, 240, 245, 256, 257, 266, 269, 280, 283, 292, 296, 301, 311, 321, 326, 330, 340, 343, 355, 358, 366, 372, 382, 391, 400, 413, 419, 439, 455, 495, 510, 519, 529, 543, 555, 784, 809, 819, 856, 860, 878, 921, 923, 925, 929, 938, 942, 944, 945, 957, 960, 1010, 1014]}, "dispersion_cm-1": {"(ζ, 0, 0)": {"ζ = 0": [0, 0, 0, 64, 79, 85, 88, 98, 103, 104, 121, 129, 130, 137, 156, 168, 179, 180, 183, 190, 198, 199, 206, 208, 221, 231, 244, 248, 258, 259, 262, 273, 274, 281, 282, 296, 299, 307, 316, 319, 327, 334, 345, 358, 363, 368, 384, 388, 396, 405, 420, 427, 445, 446, 490, 509, 521, 528, 548, 549, 784, 808, 815, 834, 860, 890, 922, 924, 929, 931, 936, 940, 941, 945, 953, 976, 1003, 1025], "ζ = 1/2*": [40, 45, 56, 60, 66, 82, 92, 97, 107, 116, 116, 120, 135, 145, 153, 160, 171, 176, 186, 187, 192, 194, 211, 219, 228, 233, 236, 245, 254, 258, 262, 269, 270, 283, 285, 293, 301, 306, 319, 327, 329, 339, 349, 356, 363, 371, 379, 381, 400, 405, 427, 427, 442, 444, 493, 507, 519, 529, 547, 548, 784, 809, 818, 836, 860, 886, 921, 925, 928, 929, 937, 938, 942, 949, 957, 969, 1008, 1023], "ζ = 1": [48, 56, 64, 77, 79, 81, 94, 94, 103, 107, 118, 124, 139, 142, 154, 160, 168, 172, 182, 184, 195, 195, 203, 213, 223, 238, 241, 247, 251, 257, 258, 263, 277, 278, 284, 291, 306, 310, 317, 330, 336, 344, 351, 358, 368, 372, 376, 379, 400, 402, 423, 424, 444, 446, 495, 508, 514, 530, 547, 547, 784, 811, 822, 839, 861, 884, 921, 925, 926, 926, 936, 939, 945, 951, 960, 963, 1011, 1020]}, "(0, ζ, 0)": {"ζ = 0": [0, 0, 0, 64, 80, 85, 88, 97, 102, 104, 121, 129, 130, 137, 156, 168, 179, 179, 183, 191, 198, 199, 206, 208, 223, 231, 243, 249, 250, 260, 262, 268, 276, 277, 294, 297, 299, 315, 319, 323, 334, 338, 343, 350, 366, 377, 387, 388, 394, 403, 408, 424, 431, 456, 490, 517, 518, 530, 544, 549, 784, 808, 832, 844, 854, 888, 920, 922, 924, 929, 938, 940, 945, 950, 953, 977, 988, 1026], "ζ = 1/2*": [44, 58, 65, 71, 74, 80, 87, 99, 101, 107, 117, 125, 128, 138, 144, 160, 165, 173, 184, 188, 195, 202, 206, 214, 226, 234, 238, 244, 250, 260, 266, 276, 277, 286, 290, 296, 299, 313, 323, 325, 333, 336, 347, 351, 356, 368, 378, 386, 387, 396, 405, 427, 437, 457, 495, 509, 521, 524, 543, 555, 784, 809, 820, 855, 864, 875, 920, 924, 925, 928, 939, 943, 944, 945, 958, 960, 1007, 1015], "ζ = 1": [48, 56, 64, 77, 79, 81, 94, 94, 103, 107, 118, 124, 139, 142, 154, 160, 168, 172, 182, 184, 195, 195, 203, 213, 223, 238, 241, 247, 251, 257, 258, 263, 277, 278, 284, 291, 306, 310, 317, 330, 336, 344, 351, 358, 368, 372, 376, 379, 400, 402, 423, 424, 444, 446, 495, 508, 514, 530, 547, 547, 784, 811, 822, 839, 861, 884, 921, 925, 926, 926, 936, 939, 945, 951, 960, 963, 1011, 1020]}, "(0, 0, ζ)": {"ζ = 0": [0, 0, 0, 64, 79, 85, 88, 98, 102, 104, 121, 129, 130, 137, 156, 168, 179, 180, 183, 190, 198, 199, 206, 208, 221, 233, 245, 248, 258, 259, 261, 262, 274, 282, 282, 296, 299, 312, 319, 323, 334, 335, 344, 345, 363, 373, 384, 391, 396, 405, 408, 420, 446, 459, 491, 509, 521, 524, 545, 549, 796, 808, 815, 835, 860, 869, 921, 922, 929, 931, 938, 941, 945, 946, 953, 976, 1008, 1025], "ζ = 1/4*": [28, 28, 40, 64, 72, 74, 84, 96, 104, 111, 120, 125, 134, 144, 155, 162, 173, 176, 185, 190, 196, 196, 208, 211, 228, 233, 245, 247, 254, 257, 263, 264, 271, 280, 283, 295, 299, 306, 325, 326, 333, 335, 347, 348, 363, 373, 382, 385, 404, 408, 409, 421, 445, 455, 494, 506, 522, 524, 546, 548, 797, 803, 822, 834, 861, 867, 920, 921, 929, 930, 938, 941, 946, 947, 956, 971, 1011, 1023], "ζ = 1/2": [47, 47, 53, 53, 67, 67, 91, 91, 105, 105, 120, 120, 145, 145, 158, 158, 167, 167, 190, 190, 193, 193, 214, 214, 232, 232, 245, 245, 253, 253, 263, 263, 278, 278, 285, 285, 301, 301, 327, 327, 338, 338, 348, 348, 368, 368, 380, 380, 410, 410, 417, 417, 448, 448, 500, 500, 523, 523, 547, 547, 799, 799, 830, 830, 863, 863, 920, 920, 929, 929, 939, 939, 947, 947, 963, 963, 1018, 1018]}}, "density_of_states": {"bin_width_cm-1": 100, "percent_of_modes": [10, 17, 19, 16, 8, 6, 0, 2, 6, 13, 3]}, "mean_frequency_cm-1": 416, "mean_frequency_by_element_cm-1": {"Sc": 277, "As": 325, "O": 462}, "debye_temperature_of_the_mean_frequency_K": 798, "widest_gap_cm-1": 229, "branch_groups": [{"branches": 54, "range_cm-1": [0, 460], "kinetic_energy_percent": {"O": 64, "As": 26, "Sc": 11}}, {"branches": 4, "range_cm-1": [490, 534], "kinetic_energy_percent": {"O": 66, "As": 31}}, {"branches": 2, "range_cm-1": [543, 555], "kinetic_energy_percent": {"O": 64, "As": 35}}, {"branches": 6, "range_cm-1": [784, 889], "kinetic_energy_percent": {"O": 88, "As": 12}}, {"branches": 10, "range_cm-1": [920, 977], "kinetic_energy_percent": {"O": 88, "As": 12}}, {"branches": 2, "range_cm-1": [988, 1026], "kinetic_energy_percent": {"O": 81, "As": 19}}], "zero_point_energy_meV_per_atom": 77.4, "vibrational_free_energy_meV_per_atom": {"50 K": 77, "100 K": 75, "200 K": 66, "298 K": 49, "600 K": -36, "1000 K": -202}, "vibrational_entropy_J_per_K_mol_atoms": {"50 K": 1.7, "100 K": 5.4, "200 K": 13.1, "298 K": 19.5, "600 K": 33.7, "1000 K": 45.6}, "isochoric_heat_capacity_J_per_K_mol_atoms": {"50 K": 3.2, "100 K": 7.9, "200 K": 14.3, "298 K": 17.8, "600 K": 22.3, "1000 K": 23.9}, "isochoric_specific_heat_at_298_K_J_per_g_K": 0.558, "mean_on_site_force_constant_N_per_m": {"Sc": 246, "As": 784, "O": 292}, "rms_displacement_along_one_axis_at_298_K_Å": {"Sc": 0.087, "As": 0.087, "O": 0.12}, "rms_displacement_along_one_axis_at_0_K_Å": {"Sc": 0.044, "As": 0.038, "O": 0.064}, "rms_displacement_by_axis_at_298_K_Å": {"Sc": {"a": 0.083, "b": 0.089, "c": 0.084}, "As": {"a": 0.084, "b": 0.085, "c": 0.086}, "O": {"a": 0.114, "b": 0.123, "c": 0.119}}}, "structure": {"cell": {"a": 14.098, "b": 6.803, "c": 10.083, "beta": 127.53}, "sites": [["Sc", "4a", 0, 0.2323, 0], ["As", "4a", 0.1373, 0.107, 0.8233], ["As", "4a", 0.2382, 0.4435, 0.7203], ["As", "4a", 0.3606, 0.0791, 0.6731], ["O", "4a", 0.0259, 0.1107, 0.8338], ["O", "4a", 0.1296, 0.0526, 0.1952], ["O", "4a", 0.1483, 0.3425, 0.7673], ["O", "4a", 0.1521, 0.3935, 0.0761], ["O", "4a", 0.2519, 0.2579, 0.6124], ["O", "4a", 0.2784, 0.0954, 0.0162], ["O", "4a", 0.3664, 0.488, 0.3941], ["O", "4a", 0.4019, 0.0255, 0.3474], ["O", "4a", 0.4621, 0.1721, 0.6605]], "relaxed_in": "r²SCAN", "starting_structure": "a calculated one from the Alexandria database"}, "ground_state": {"method": "r²SCAN", "program": "dft", "energy_above_hull_meV_per_atom": 20, "magnetic_order": "none"}, "notes_on_the_results": {"notes": ["For the interpolation, each force constant, apart from the dipoles' part, which is summed by Ewald's method, is shared among its pair's periodic images, with weights that fall as the seventh power of their distance, and the shares are then adjusted to meet Born and Huang's conditions of rotational invariance and zero stress. That leaves the modes at the superlattice's own wavevectors as they were calculated.", "The zone's boundary is listed only where a wave doubles the cell. The softest mode there has 50% of its kinetic energy on As and 44% on O. O moves furthest.", "The dispersion's lines are in the reciprocal axes of the conventional cell, and run from Γ up to the wave that doubles the primitive cell. A point with * is interpolated, which is least sure for the lowest branches, and can make a real mode imaginary, or an imaginary one real. At ζ = 0 the longitudinal modes have their shift for that direction."]}, "run_times": {"this_property": ["r²SCAN single point (26 atoms, 32 k-points): 27 s on 4 vCPUs (AMD EPYC).", "r²SCAN single point, 351 runs: from 7 s (26 atoms, 32 k-points) to 46 s (52 atoms, 16 k-points) on 16 vCPUs, summing to 97 min.", "r²SCAN DFPT permittivity and Born charges with their ground state (26 atoms, 30 k-points, further k-points of its own for the field's response): 19 s on 16 vCPUs (AMD EPYC).", "phonopy, phonon spectrum and thermal properties from given force constants (26 atoms): 36 s on 4 vCPUs (Intel Xeon).", "phonopy, phonon spectrum and thermal properties from given force constants (26 atoms): 65 s on 1 vCPU (Intel Xeon).", "phonopy, phonon density of states from given force constants (26 atoms): 25 s on 1 vCPU (Intel Xeon).", "phonopy, phonon dispersion from given force constants (26 atoms): 1 s on 1 vCPU (Intel Xeon).", "Together these used 26 vCPU-hours."]}}